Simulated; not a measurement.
{"step": "(CH3)3CNH2* → CH3C(CH2)(CH3)NH2* + H*", "covered_by": "(Cp)*, 4 in the cell, or 2.3 a nm²", "abbreviations": {"Cp": "cyclopentadienyl, C5H5"}, "face": "Mo(110)", "about": "Part of a network of reactions for the thermal atomic layer deposition of Mo on itself. The slab was cut from the crystal at rev-vdW-DF2's lattice (a = 3.149 Å), and is 6.7 Å thick, with its lowest 50% of atoms held. In rev-vdW-DF2's tests of this slab with Cl, CO and an adatom, a finer k-mesh than the energies' moved an energy of adsorption by up to 0.03 eV (1.5%), a wider cell (where the site was the same) by 0.02 eV (0.8%), and more held layers by 0.02 eV (0.9%), where the percentages are of those energies' mean size. ", "method": "Plane-wave PAW DFT in our DFT code. rev-vdW-DF2 made the structures and vibrations, from starts that learned potentials proposed, and r²SCAN+rVV10, optB88-vdW and RPBE are single points on those structures. optB88-vdW is close kin to rev-vdW-DF2, so their agreement shows little. RPBE has no dispersion, so it binds large fragments too weakly, to the slab and to each other. A star marks what is adsorbed. Energies are electronic, with no zero-point energy unless they say so. PET-MAD ran with D3 dispersion. The slab is Mo100, with its lowest 50 atoms held, in a cell of 1.75 nm² by 25 Å, with a dipole correction. Its k-mesh is 2×2 shifted for structures and 3×3 for energies, which are extrapolated from a Gaussian smearing of 0.2 eV. Each energy had a search for lower electronic states. rev-vdW-DF2's also tested for a magnet, and the other methods have spin only where it found one. In a bond or a structure the slab's atoms are marked (s) and the layer's (l), and z is from the slab's highest atom under the layer alone. Atoms count as bonded within 1.22 times the sum of their covalent radii plus 0.1 Å, and hollows of different stacking aren't told apart. Wavenumbers are with the slab held still, so by the reduced mass the stretch of a bond to one of its atoms is too low, by up to about half where that atom is much the lighter. The layer is held still too, so the stretch of a heavy atom's bond to one of its light atoms can be several times too low. The layer's copies are spectators, and whatever the equation names is added to them. Every structure has that same count, which stay whole on the slab but are arranged anew, and its energy is taken against the layer alone, as its own search arranged it, which needn't be the lowest way. What is added can squeeze the spectators into the rest of a small cell, which can cost more than on a wide face at this coverage. Only a metal atom that is added, bare or in a complex, may bond to spectators, and not if one of its ligands is their like. Any other bond to one counts as another species, and so as another step. Whether such a layer would form, or last at a process's temperature, isn't tested here. Each reactant and product is at its lowest found, in a cell of its own with the whole layer.", "the_layer_alone_in_rev-vdW-DF2": {"copies_by_their_bonds": {"C to 1 Mo; C to 2 Mo (×4)": 4}}, "search": "The learned potential PET-MAD began 18 scans and 40 guesses with the bonds half made, tried tops in 64 further arrangements of the spectators, and refined the lowest. DFT tried 3 of its lowest paths, and a lower one may exist. Moves between sites, of the spectators too, are taken to be faster than the step.", "known_errors": ["Against 15 barriers of small molecules on Ru, Rh, Ir and NiAl, derived from measurements (three are those of functionals that match molecular beams, one of them RPBE), the mean absolute error was 0.41 eV (46% of the mean size) in rev-vdW-DF2, 0.50 (55%) in r²SCAN+rVV10, 0.35 (39%) in optB88-vdW and 0.16 (18%) in RPBE. On average rev-vdW-DF2 put the 7 from the gas 0.56 eV (77%) too low, the 5 splittings on the surface 0.29 eV (31%) too low and the 3 recombinations 0.28 eV (22%) too high. In rev-vdW-DF2, 29 differences between them of over 0.2 eV (0.87 on average) were 58% off, and 86% had the right sign. So rev-vdW-DF2 missed our pass mark (0.2 eV and 25%, with differences under 50% off and 85% right in sign). RPBE met it. Trends between faces are barely tested. No measured case had a halogen, a precursor or a large ligand, or was on Mo or a silicide.", "That check is of clean faces. Among spectators only two values were checked, water's binding among O on Ru and CO's barrier to burning among O on Rh (with 0.44 of a layer, against the measured 0.5), and the mean absolute error was 0.18 eV (20% of the mean size) in rev-vdW-DF2, 0.33 (37%) in r²SCAN+rVV10, 0.18 (21%) in optB88-vdW and 0.27 (30%) in RPBE. These are too few for a pass.", "A lower arrangement may exist. A fragment that is no step's reactant has seldom had such a start.", "Of 161 random states and tops on covered faces, a search twice as long from another seed found one lower by over 0.1 eV for 29 (18%), by 1.12 eV at most, and only a higher one for 25. It found one for 1 of the 2 that had none.", "In 14 random cases with no spin in the narrower cells, VASP's r²SCAN+rVV10 gave the saddles' heights over their two ends within 0.008 eV of this program's on average (1.0% of their mean size), and 0.04 eV at worst."], "outcome": "The top is a saddle that was converged on DFT's forces, with a negative curvature along its mode. DFT relaxations from its two sides gave the structures before and after it. Those could stop at 0.05 eV/Å, so either may be a shelf and no true minimum.", "top_above_the_reactants_eV": {"covered": {"rev-vdW-DF2": 0.72, "r²SCAN+rVV10": 0.75, "optB88-vdW": 0.82, "RPBE": 1.03, "range": "0.31 eV, 37% of their mean size (0.10 eV without RPBE)"}, "clean": {"rev-vdW-DF2": 0.64, "r²SCAN+rVV10": 0.66, "optB88-vdW": 0.72, "RPBE": 0.87}}, "top_above_the_free_molecule_eV": {"covered": {"rev-vdW-DF2": -0.33, "r²SCAN+rVV10": -0.43, "optB88-vdW": -0.34, "RPBE": 1.43, "range": "1.86 eV, 294% of their mean size (0.10 eV without RPBE)", "signs": "differ, but only by RPBE's"}, "clean": {"rev-vdW-DF2": -0.7, "r²SCAN+rVV10": -0.83, "optB88-vdW": -0.68, "RPBE": 0.5}}, "rise_of_the_top_from_the_clean_face_eV": {"rev-vdW-DF2": 0.38, "r²SCAN+rVV10": 0.4, "optB88-vdW": 0.34, "RPBE": 0.93, "range": "0.59 eV, 115% of their mean size (0.06 eV without RPBE)", "signs": "agree"}, "rates": {"about": "By transition-state theory, at kT/h over the highest in free energy of the top and the two sides, with no tunnelling, diffusion or count of equivalent paths. Where two fragments meet, a constant is per site, and is to be multiplied by both coverages. The adsorbate's atoms vibrate harmonically on a rigid slab, with imaginary modes and those under 50 cm⁻¹ raised to that, which understates the entropy of what is loosely bound. They leave out the layer's own vibrations and the entropy of its arrangements. The products apart have no energy here, so no rise to them is counted.", "°C": [200, 300, 400], "forward": {"rev-vdW-DF2_zero_point_change_to_the_top_eV": -0.17, "rev-vdW-DF2_prefactor_over_the_top_at_300_°C_per_s": "1.5e+12", "log10_rate_constant_per_s": {"rev-vdW-DF2": [6.2, 7.3, 8.1], "r²SCAN+rVV10": [5.9, 7.1, 7.9], "optB88-vdW": [5.2, 6.4, 7.3], "RPBE": [3.0, 4.6, 5.8], "range": [3.2, 2.7, 2.3], "range_without_RPBE": [1.0, 0.9, 0.8]}}, "from_the_gas": {"about": "Of an ideal gas that is trapped at every collision, and then either leaves or takes this step, on 15 sites a nm². It assumes a free way to where the path begins, which may be a ready hole in the layer, so the real chance may be orders of magnitude lower.", "collisions_per_site_and_s_at_10_Pa": [9400.0, 8600.0, 7900.0], "log10_chance_per_collision_if_the_way_in_is_free": {"rev-vdW-DF2": [-1.0, -1.6, -2.1], "r²SCAN+rVV10": [-0.2, -0.7, -1.3], "optB88-vdW": [-0.8, -1.5, -1.9], "RPBE": [-19.6, -17.1, -15.2], "range": [19.4, 16.4, 13.9], "range_without_RPBE": [0.8, 0.9, 0.8]}}}, "in_rev-vdW-DF2": {"apart": {"(CH3)3CNH2*": "N to 1 Mo", "H*": "H to 3 Mo"}, "along_the_path": {"before": {"eV_against_the_top_on_the_structures_mesh": -0.72, "parting_C1–H2_Å": 1.11, "bonded": "N to 1 Mo"}, "top": {"eV_against_the_top_on_the_structures_mesh": 0.0, "parting_C1–H2_Å": 1.52, "bonded": "C to 1 Mo; H to 1 Mo; N to 1 Mo"}, "after": {"eV_against_the_top_on_the_structures_mesh": -0.71, "parting_C1–H2_Å": 2.58, "bonded": "C to 1 Mo; H to 3 Mo; N to 1 Mo"}}, "at_the_top": {"bonds_to_the_slab_Å": {"C1–Mo(s)": [2.4], "H2–Mo(s)": [1.8], "N14–Mo(s)": [2.31]}, "own_bonds_Å": {"C1–C5": 1.53, "C5–C6": 1.54, "C5–C10": 1.53, "C5–N14": 1.5}, "bader_charge_e": -0.36, "bader_charges_e": {"C1": -0.22, "C5": 0.33, "C6": 0.01, "C10": 0.01, "N14": -1.02}, "work_function_eV": {"the_layer_alone": 3.47, "with_it": 3.24}, "wavenumbers_cm-1": "1090i 71 100 114 190 196 220 261 309 350 386 411 463 483 500 548 715 753 881 906 919 959 984 1007 1057 1070 1167 1212 1289 1341 1361 1381 1423 1427 1444 1448 1550 1742 2841 2884 2922 2966 2979 2987 3004 3010 3315 3381", "to_the_nearest_spectators_Å": ["H4–H(l) 1.88", "H15–H(l) 1.95", "H11–H(l) 2.06"], "structure_Å": "C1 0.00 0.00 2.35; H2 -0.13 1.18 1.39; H3 -0.04 -1.09 2.17; H4 0.91 0.23 2.92; C5 -1.24 0.38 3.15; C6 -1.35 -0.48 4.42; H7 -0.47 -0.32 5.07; H8 -1.38 -1.55 4.16; H9 -2.25 -0.23 5.00; C10 -1.24 1.86 3.53; H11 -1.14 2.49 2.63; H12 -2.16 2.14 4.06; H13 -0.38 2.07 4.20; N14 -2.43 0.10 2.28; H15 -2.68 -0.90 2.36; H16 -3.25 0.61 2.63; Mo(s) 0.34 0.16 -0.03; Mo(s) -2.44 0.16 -0.03; H(l) 1.73 1.90 2.69; H(l) -4.37 -1.76 2.84; H(l) -2.74 3.77 2.42"}}, "notes": ["Some of the clean face's values are from a cell of another width.", "In RPBE the reactant lies above the free molecule at this structure, so barriers and rates from that state mean little there."], "doubts": ["The barrier to getting through the layer from the gas has no estimate here, and may be what limits this step."], "run_times": ["a search for a fragment's layers with the learned potential PET-MAD (190 atoms): 2,971 s on 16 vCPUs (AMD EPYC).", "anneals by molecular dynamics, and relaxations with a learned potential, and not DFT (140 atoms): 164 s on one shared H100.", "relaxations with a learned potential, and not DFT (140 atoms): 1 s on one shared H100.", "rev-vdW-DF2 relaxation of a slab in our DFT code, 4 runs (140 atoms): 162 to 389 s each on 16 vCPUs (AMD EPYC).", "rev-vdW-DF2 single point on a slab in our DFT code, with a search for lower electronic states, 3 runs (140 to 156 atoms): 88 to 600 s each on 16 vCPUs (AMD EPYC, Intel Xeon).", "a search for a fragment's poses with the learned potential PET-MAD (116 atoms): 726 s on 16 vCPUs (AMD EPYC).", "a search for a step's saddles with the learned potential PET-MAD, 2 runs (116 to 156 atoms): 738 to 1,501 s each on 16 vCPUs (Intel Xeon).", "a search for a fragment's poses among spectators with the learned potential PET-MAD (156 atoms): 592 s on 16 vCPUs (Intel Xeon).", "rev-vdW-DF2 search for a saddle and its ends in our DFT code, with the learned potential PET-MAD choosing the steps (156 atoms): 2,026 s on 16 vCPUs (AMD EPYC).", "r²SCAN+rVV10 single point on a slab in our DFT code, with a search for lower electronic states, 2 runs (140 to 156 atoms): 330 to 368 s each on 16 vCPUs (AMD EPYC, Intel Xeon).", "optB88-vdW single point on a slab in our DFT code, with a search for lower electronic states, 2 runs (140 to 156 atoms): 108 to 223 s each on 16 vCPUs (AMD EPYC, Intel Xeon).", "RPBE single point on a slab in our DFT code, with a search for lower electronic states, 2 runs (140 to 156 atoms): 78 to 90 s each on 16 vCPUs (AMD EPYC).", "rev-vdW-DF2 force constants of an adsorbate by finite differences in our DFT code, 3 runs (156 atoms): 1,174 to 2,327 s each on 16 vCPUs (AMD EPYC, Intel Xeon)."]}